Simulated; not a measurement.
{"formula": "Cs2PaI4Br2", "space_group": "C2/m", "property": "effective masses", "method": {"name": "r²SCAN+rVV10 without spin–orbit coupling or phonons, as the bare bands' conductivity masses, averaged over each edge's carriers at 300 K", "program": "The DFT code and BoltzTraP2 26.3.1"}, "notes": ["A carrier's mass is the harmonic mean over directions.", "The distance to the next band is the least at one k-point, among the states within 0.1 eV of the edge.", "The masses are averaged over magnetic domains.", "The moments are held in their order, which a real crystal may have lost at 300 K. Another order, even of nearly the same energy, can halve or double a heavy mass.", "Values are capped at 50 mₑ. A heavier mass is only rough, and the interpolation's noise can make it far too light.", "In reality an actinide's 5f bands are much changed by spin–orbit coupling and by correlation, which are left out, so the figures for any edge that is made of them are only a rough guide.", "The remaining notes are on the crystal's structure and ground state.", "Few compounds of Pa have been made, so a missing competing phase is likelier than usual.", "A partly filled 5f shell has several states in r²SCAN, and a calculation can end in one that is up to 0.1 eV per atom above the lowest, with another gap and another ranking of the magnetic orders.", "r²SCAN puts the filled 5f levels of protactinium too high and the empty ones too low, so the real gap may be much wider than r²SCAN's, as it was by 1.5 to 2 eV in our tests of three dioxides.", "With spin–orbit coupling a gap in r²SCAN+rVV10 is usually too narrow, so it needn't be nearer the real one than the gap without.", "r²SCAN+rVV10 can choose the wrong magnetic order, or give one to a crystal that really has none."], "caution": "Some of these results are doubtful; see the notes after them.", "values": {"electron_mass_mₑ": 27, "electron_masses_by_direction_mₑ": {"along a": 13, "along b": 29, "normal to the ab plane": "over 50"}, "electron_density_of_states_mass_mₑ": 13, "effective_density_of_conduction_states_at_300_K_per_cm3": 1.2e+21, "distance_to_the_next_conduction_band_of_its_spin_eV": 0.0, "hole_mass_mₑ": "over 50", "hole_masses_by_direction_mₑ": {"at 2° from a": "over 50", "along b": "over 50", "at 2° from the normal to the ab plane": "over 50"}, "hole_density_of_states_mass_mₑ": 21, "effective_density_of_valence_states_at_300_K_per_cm3": 2.5e+21, "distance_to_the_next_valence_band_of_its_spin_eV": 1.63}, "structure": {"cell": {"a": 13.787, "b": 8.392, "c": 6.752, "beta": 95.22}, "sites": [["Cs", "4i", 0.3396, 0, 0.7258], ["Pa", "2a", 0, 0, 0], ["I", "8j", 0.0985, 0.2575, 0.7729], ["Br", "4i", 0.1578, 0, 0.2832]], "relaxed_in": "r²SCAN+rVV10", "starting_structure": "a calculated one from the Alexandria database"}, "ground_state": {"method": "r²SCAN+rVV10", "program": "dft", "energy_above_hull_meV_per_atom": 9, "magnetic_order": "antiferromagnetic", "kind_of_order_is_decided_in_this_method": false}, "notes_on_the_results": {"notes": ["Electrons: 13.2 mₑ along a, 29.2 along b and 420 normal to the ab plane, with a harmonic mean of 26.6. Their density-of-states mass, with all bands and valleys, is 13.0 mₑ. At the edge's own wavevector, the next band of its spin lies 0.06 eV higher. Among the states within 0.1 eV of the edge, that vertical distance falls to zero.", "Holes: 37000 mₑ at 2° from a, 54000 along b and 80000 at 2° from the normal to the ab plane, with a harmonic mean of 52000. Their density-of-states mass, with all bands and valleys, is 21.4 mₑ. At the edge's own wavevector, the next band of its spin lies 1.66 eV lower. Among the states within 0.1 eV of the edge, that vertical distance falls to about 1.63 eV.", "The gap of these bands, 1.16 eV, is well under HSE06's, 3.26, so their edges may be other states than the real ones, or have other shapes.", "The magnetic cell is twice as large as the crystal's primitive cell. That folds the bands, so the next band can be the same one, brought from another wavevector.", "The interpolation failed our checks on a uniform k-mesh of 75 points, so these masses are from one of 224, with any finer points near the band edges.", "A check of the slopes at some points suggests that the interpolation makes the holes about 7% too light.", "The remaining notes are on the crystal's structure and ground state.", "The ground state's moments on protactinium are the spins alone, without the orbital moments that spin–orbit coupling brings. The real moments on protactinium, and their order, may be quite different, or they may vanish.", "The magnetic order is undecided, since the lowest states are too close to rank with confidence.", "The gap depends on the order: in r²SCAN+rVV10 and on the same k-points, another state, with a net moment of 1.0 μB per formula unit, has a gap that is 0.06 eV narrower."], "on_the_method": {"known_error": "We have no test on magnets or on bands as narrow as its electrons' and holes', whose masses depend strongly on the functional, and whose real carriers often hop as small polarons."}}, "run_times": {"this_property": ["r²SCAN+rVV10 single point with band energies, 9 runs (18 atoms, 64 k-points, spin-polarised): from 52 s (bands at 1 k-point) to 4.4 min (bands at 320 k-points) on 16 vCPUs (Intel Xeon), summing to 26 min.", "BoltzTraP2, band interpolation and Boltzmann transport, 2 runs (18 atoms, 12 bands): 3 s (85 irreducible k-points) and 5 s (520 irreducible k-points) on 4 vCPUs (Intel Xeon).", "Together these used 6.8 vCPU-hours."]}}